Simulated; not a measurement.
{"formula": "C17H14S", "space_group": "P-1", "property": "effective masses", "method": {"name": "r²SCAN+rVV10 without spin–orbit coupling or phonons, as the bare bands' conductivity masses, averaged over each edge's carriers at 300 K", "program": "The DFT code and BoltzTraP2 26.3.1"}, "notes": ["A carrier's mass is the harmonic mean over directions.", "The distance to the next band is the least at one k-point, among the states within 0.1 eV of the edge.", "Coordinates of k are in the reciprocal axes of the conventional cell.", "The remaining notes are on the crystal's structure and ground state.", "In a crystal of molecules, the gap in r²SCAN+rVV10 was typically 35 to 45% narrower than by G₀W₀ in our tests."], "caution": "Some of these results are doubtful; see the notes after them.", "values": {"electron_mass_mₑ": 2.9, "electron_masses_by_direction_mₑ": {"at 11° from [1−1−1]": 1.5, "at 21° from [110]": 4.7, "at 17° from [1−11]": 7.1}, "electron_density_of_states_mass_mₑ": 3.6, "effective_density_of_conduction_states_at_300_K_per_cm3": 1.7e+20, "conduction_bottom_at": "zone-boundary point k = (0, 0.5, −0.5)", "distance_to_the_next_conduction_band_eV": 0.01, "hole_mass_mₑ": 3.0, "hole_masses_by_direction_mₑ": {"at 14° from [10−1]": 2.0, "at 25° from [101]": 2.8, "at 12° from the normal to the ac plane": 8.1}, "hole_density_of_states_mass_mₑ": 3.0, "effective_density_of_valence_states_at_300_K_per_cm3": 1.3e+20, "valence_top_at": "zone-boundary point k = (0.5, 0, −0.5)", "distance_to_the_next_valence_band_eV": 0.17}, "structure": {"cell": {"a": 8.063, "b": 8.231, "c": 10.37, "alpha": 105.56, "beta": 106.11, "gamma": 104.19}, "sites": [["C", "2i", 0.0219, 0.2324, 0.4457], ["C", "2i", 0.0542, 0.0329, 0.2452], ["C", "2i", 0.0748, 0.9263, 0.8487], ["C", "2i", 0.1036, 0.1126, 0.3931], ["C", "2i", 0.106, 0.7251, 0.6484], ["C", "2i", 0.1546, 0.8032, 0.7969], ["C", "2i", 0.1658, 0.6101, 0.9525], ["C", "2i", 0.1864, 0.4271, 0.8859], ["C", "2i", 0.2794, 0.7507, 0.9044], ["C", "2i", 0.3201, 0.5681, 0.3332], ["C", "2i", 0.3409, 0.4763, 0.8347], ["C", "2i", 0.3358, 0.7473, 0.3628], ["C", "2i", 0.3909, 0.6513, 0.8468], ["C", "2i", 0.4285, 0.2011, 0.7394], ["C", "2i", 0.4319, 0.5051, 0.2668], ["C", "2i", 0.4407, 0.3811, 0.7701], ["C", "2i", 0.4599, 0.8615, 0.3264], ["H", "2i", 0.0222, 0.6016, 0.9188], ["H", "2i", 0.06, 0.2946, 0.5611], ["H", "2i", 0.0606, 0.3326, 0.7962], ["H", "2i", 0.1152, 0.9903, 0.9641], ["H", "2i", 0.1168, 0.9389, 0.203], ["H", "2i", 0.1676, 0.63, 0.6062], ["H", "2i", 0.205, 0.0827, 0.4674], ["H", "2i", 0.2155, 0.3614, 0.9642], ["H", "2i", 0.2208, 0.6541, 0.0694], ["H", "2i", 0.2246, 0.4799, 0.3617], ["H", "2i", 0.2518, 0.7996, 0.4163], ["H", "2i", 0.3312, 0.1123, 0.7663], ["H", "2i", 0.366, 0.8727, 0.9989], ["H", "2i", 0.4695, 1.0009, 0.3512], ["S", "2i", 0.439, 0.2873, 0.2197]], "relaxed_in": "r²SCAN+rVV10", "starting_structure": "a measured one from the Crystallography Open Database"}, "ground_state": {"method": "r²SCAN+rVV10", "program": "dft", "energy_above_hull_meV_per_atom": 143, "magnetic_order": "none"}, "notes_on_the_results": {"on_the_method": {"known_error": "We have no test on crystals of molecules or on bands as narrow as its holes', whose masses depend strongly on the functional, and whose real carriers often hop as small polarons."}}, "run_times": {"this_property": ["r²SCAN+rVV10 single point with band energies, 5 runs (64 atoms, 18 k-points): from 13 s (bands at 51 k-points) to 43 s (bands at 320 k-points) on 16 vCPUs (AMD EPYC), summing to 2.7 min.", "BoltzTraP2, band interpolation and Boltzmann transport (64 atoms, 6 bands, 528 irreducible k-points): 5 s on 4 vCPUs (AMD EPYC).", "Together these used 44 vCPU-minutes."]}}